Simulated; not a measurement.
{"formula": "Zn4Se3S", "space_group": "P-43m", "property": "Seebeck coefficient against doping and temperature", "of": {"carriers": "holes"}, "method": {"name": "Boltzmann equation at a constant relaxation time, on r²SCAN's bands with spin–orbit coupling", "program": "The DFT code and BoltzTraP2 26.3.1"}, "notes": ["BoltzTraP2 interpolated the bands from 70 k-points that symmetry leaves distinct, and misses further points near the edges by about 1 meV.", "Each mass is that of one parabolic band with as many holes and the same conductivity or Seebeck coefficient.", "While one sign of carrier conducts, the coefficient depends on how the relaxation time changes with energy, and not on its length. The second set of values has scattering in proportion to the density of states, which in doped crystals missed measurements by more, nearly always falling short, and sometimes had the wrong sign.", "Doping only moves the Fermi level in the static crystal's bands, which is crude at 10²¹ per cm³. Phonon drag and polarons are left out, and whether the crystal can be so doped or so heated isn't calculated.", "The remaining notes are on the crystal's structure and ground state.", "The gap in r²SCAN is typically 20 to 30% too narrow, by our tests."], "caution": "Some of these results are doubtful; see the notes after them.", "structure": {"cell": {"a": 5.597}, "sites": [["Zn", "4e", 0.2436, 0.2436, 0.2436], ["Se", "3c", 0, 0.5, 0.5], ["S", "1a", 0, 0, 0]], "relaxed_in": "r²SCAN", "starting_structure": "an ordered model of a disordered alloy, made by putting other elements into a structure from the Materials Project or the Crystallography Open Database and relaxing it with the learned potential PET-OMat"}, "values": {"net_doping_per_cm3": [1e+18, 1e+19, 1e+20, 1e+21], "seebeck_coefficient_microvolt_per_K": {"300 K": [507, 312, 140, 51], "600 K": [617, 420, 233, 100], "900 K": [688, 491, 299, 142]}, "seebeck_coefficient_with_scattering_by_density_of_states_microvolt_per_K": {"300 K": [445, 252, 88, 22], "600 K": [543, 346, 162, 48], "900 K": [606, 408, 218, 77]}, "conductivity_over_relaxation_time_1e18_per_ohm_m_s": {"300 K": [0.039, 0.39, 3.6, 31], "600 K": [0.035, 0.35, 3.4, 31], "900 K": [0.033, 0.33, 3.3, 31]}, "fermi_level_below_the_valence_band_top_eV": {"300 K": [-0.09, -0.02, 0.06, 0.25], "600 K": [-0.23, -0.11, 0.02, 0.24], "900 K": [-0.41, -0.23, -0.04, 0.22]}, "conductivity_mass_in_electron_masses": {"300 K": [0.73, 0.73, 0.77, 0.9], "600 K": [0.8, 0.8, 0.82, 0.91], "900 K": [0.85, 0.85, 0.86, 0.92]}, "seebeck_mass_in_electron_masses": {"300 K": [1.1, 1.1, 1.2, 1.7], "600 K": [1.3, 1.3, 1.4, 1.8], "900 K": [1.5, 1.5, 1.6, 1.9]}, "highest_power_factor_over_relaxation_time_1e10_W_per_m_K2_s": {"300 K": 8.2, "600 K": 31, "900 K": 62}, "doping_at_that_power_factor_per_cm3": {"300 K": 1e+21, "600 K": 1e+21, "900 K": 1e+21}, "seebeck_coefficient_at_that_power_factor_microvolt_per_K": {"300 K": 51, "600 K": 100, "900 K": 142}, "with_a_coefficient_of_at_least_100_microvolt_per_K": {"highest_power_factor_over_relaxation_time_1e10_W_per_m_K2_s": {"300 K": 7.4}, "doping_at_that_power_factor_per_cm3": {"300 K": 2e+20}, "seebeck_coefficient_at_that_power_factor_microvolt_per_K": {"300 K": 101}}, "gap_of_these_bands_eV": 1.91}, "ground_state": {"method": "r²SCAN", "program": "dft", "energy_above_hull_meV_per_atom": 7, "magnetic_order": "none"}, "notes_on_the_results": {"notes": ["The bands have a gap of 1.91 eV, against a gap of 2.01 eV without spin–orbit coupling.", "Within 0.3 eV of their top, the valence bands have maxima at Γ (one valley, shared by 2 bands).", "The highest power factor is sought among the dopings of 10¹⁷ to 10²¹ per cm³ that give the coefficient the carriers' own sign, and leave the Fermi level within 0.5 eV of the gap. At 300, 600 and 900 K it is still rising at one of those limits. At 300 K its coefficient is under 100 μV/K in size, so the carriers' own conduction of heat would leave a poor thermoelectric."], "on_the_method": {"known_error": "In our only tests with gaps over 1 eV in r²SCAN, on three oxides and TiCoSb, whose gaps reach 2.2 eV, it fell short of all 14 measured coefficients, typically by a third."}}, "run_times": {"this_property": ["r²SCAN+SOC single point with band energies, 3 runs (8 atoms, 54 k-points): from 13 s (bands at 8 k-points) to 24 s (bands at 19 k-points) on 4 vCPUs (AMD EPYC), summing to 56 s.", "r²SCAN+SOC single point with band energies (8 atoms, 54 k-points, bands at 51 k-points): 14 s on 16 vCPUs (AMD EPYC).", "BoltzTraP2, band interpolation and Boltzmann transport (8 atoms, 12 bands, 70 irreducible k-points): 10 s on 4 vCPUs (AMD EPYC).", "BoltzTraP2, band interpolation and search for valleys (8 atoms, 12 bands, 70 irreducible k-points): 10 s on 4 vCPUs (AMD EPYC).", "Together these used 8.8 vCPU-minutes."]}}